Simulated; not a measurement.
{"formula": "Eu9MgB20O41S2", "space_group": "P6_3/m", "property": "a first look at the mean thermal expansion and, from orthorhombic up, each axis's", "method": {"name": "quasi-harmonic phonons in a learned potential, starting from the crystal as relaxed in r²SCAN", "program": "the learned potential PET-OMat", "settings": {"potential": "PET-OMat"}, "run_in": "PET-OMat", "by_quantity": ["bulk modulus: PET-OMat, Reuss's bound at 300 K, on a structure that the potential relaxed and DFT didn't", "Grüneisen parameter: PET-OMat, quasi-harmonic to first order, on a structure that the potential relaxed and DFT didn't, at 300 K", "heat capacity: PET-OMat, quasi-harmonic to first order, at constant pressure, on a structure that the potential relaxed and DFT didn't, at 300 K", "linear thermal expansion: PET-OMat, quasi-harmonic to first order, on a structure that the potential relaxed and DFT didn't, at 300 K; a mean over directions", "mean linear thermal expansion: PET-OMat, quasi-harmonic to first order, on a structure that the potential relaxed and DFT didn't; a mean over directions"], "in_general": "The potential, not DFT, relaxes the crystal, whose phonons are calculated with it pulled and pushed. Grüneisen's relation gives the expansion, at the volume of 0 K. A potential's phonons can change erratically with strain. Which axis expands most is often wrong. The potential gives the forces and stresses. Our own scripts relax the crystal and take its compliance and force constants by finite differences, phonopy interpolates those, and the scripts sum over the modes.", "caveats": ["The ground state's runs didn't search the filling of the open d or f shell, so a state of lower energy, perhaps with a gap, may have been missed.", "This first-order formula was chosen here over the full quasi-harmonic one because it matched measured expansions better, and this crystal may have been among those compared."]}, "caution": "Some of these results are doubtful; see the notes after them.", "values": {"mean_linear_thermal_expansion_at_300_K_by_a_learned_potential_in_10⁻⁶/K": 6.7, "mean_linear_thermal_expansion_from_300_to_1000_K_by_a_learned_potential_in_10⁻⁶/K": 8.4, "mean_Grüneisen_parameter_at_300_K_by_a_learned_potential": 0.92, "thermal_pressure_coefficient_at_300_K_by_a_learned_potential_in_MPa/K": 2.11, "Reuss_bulk_modulus_at_300_K_by_a_learned_potential_in_GPa": "101.6 (and 114.6 at 0 K without vibrations)", "heat_capacity_at_constant_pressure_at_300_K_by_a_learned_potential_in_J/(K·mol_of_atoms)": 14.8, "thermal_expansion_along_a_at_300_K_by_a_learned_potential_in_10⁻⁶/K": 4.3, "thermal_expansion_along_b_at_300_K_by_a_learned_potential_in_10⁻⁶/K": 4.3, "thermal_expansion_along_c_at_300_K_by_a_learned_potential_in_10⁻⁶/K": 11.3}, "structure": {"cell": {"a": 8.271, "c": 25.019}, "sites": [["Eu", "6h", 0.0838, 0.3151, 0.25], ["Eu", "12i", 0.1088, 0.769, 0.6016], ["Mg", "2b", 0, 0, 0], ["B", "4f", "1/3", "2/3", 0.5284], ["B", "12i", 0.1365, 0.5018, 0.7], ["B", "12i", 0.1336, 0.7272, 0.0394], ["B", "12i", 0.1451, 0.6281, 0.1346], ["O", "4f", "1/3", "2/3", 0.5857], ["O", "6h", 0.4192, 0.392, 0.25], ["O", "12i", 0.0273, 0.3989, 0.6549], ["O", "12i", 0.0788, 0.8527, 0.053], ["O", "12i", 0.1167, 0.5946, 0.0757], ["O", "12i", 0.1795, 0.697, 0.6968], ["O", "12i", 0.186, 0.4815, 0.1523], ["O", "12i", 0.2013, 0.729, 0.511], ["S", "4e", 0, 0, 0.1811]], "relaxed_in": "r²SCAN", "starting_structure": "a measured one from the Crystallography Open Database"}, "notes_on_the_results": {"notes": ["Thermal expansion, quasi-harmonic to first order, in the learned potential PET-OMat, which learned PBE. The potential itself relaxed the crystal, to 10.53 Å³ per atom, and every value here is for that structure, which DFT didn't relax. The phonons are on a dense mesh, with the crystal pulled and pushed a little. The axes are those of its cell in P6_3/m, with a = 8.38 and c = 25.32 Å. The values along them are very unsure: the length of our pulls alone can part two equivalent directions by 10 × 10⁻⁶/K, as it did when hcp Zr was treated as orthorhombic. It leaves out electrons, spins, defects, melting and other changes of phase, and any anharmonicity beyond the modes' shift with strain. PET-OMat takes no spins as input, and learned mostly from parallel ones.", "At 300 K the mean linear coefficient is 6.7 × 10⁻⁶/K: 4.3 across c and 11.3 along c. The mean coefficient is 3.6 at 100 K, 5.5 at 200 K, 7.5 at 400 K, 8.0 at 500 K, 8.7 at 700 K, 9.1 at 1000 K and 9.3 at 1300 K, and averages 8.4 from 300 to 1000 K. The modes and the stiffness are kept as at 0 K, so a real crystal's coefficient usually rises further when hot.", "At 300 K the coefficient is the mean Grüneisen parameter, 0.92, times the heat capacity, 2.30 J/(K cm³), over three times the bulk modulus, 105.5 GPa by Reuss's bound, all at the volume that zero-point motion gives at 0 K. The first two multiply to the thermal pressure coefficient, by which the pressure rises at fixed volume: 2.11 MPa/K.", "The lowest third of the modes, at 186 cm⁻¹ on average and with 46% of their kinetic energy on O, have a Grüneisen parameter of 1.24, and add 4.7 × 10⁻⁶/K to the mean coefficient. For the middle third (512 cm⁻¹, 78% on O) those are 0.54 and 1.4, and for the highest (978 cm⁻¹, 55% on B) 0.63 and 0.6.", "If the cell were held, the thermal pressure would grow by 1.73 across c and 2.91 along c, in MPa/K. The compliances that turn that into strain, at the volume of 0 K, are S₁₁ + S₁₂ = 4.24, S₁₃ = −1.02 and S₃₃ = 5.09 per TPa.", "Zero-point motion changes the static crystal's volume by +0.88%, and warming to 300 K by a further +0.38%. That takes the bulk modulus from the static crystal's 114.6 GPa to 101.6. The heat capacity at 300 K is 14.7 J/(K·mol of atoms) at constant volume, and 14.8 at constant pressure."], "on_the_method": {"caveats": ["The phonons are on a dense mesh, with the crystal pulled and pushed a little. The axes are those of its cell in P6_3/m, with a = 8.38 and c = 25.32 Å. The values along them are very unsure: the length of our pulls alone can part two equivalent directions by 10 × 10⁻⁶/K, as it did when hcp Zr was treated as orthorhombic. It leaves out electrons, spins, defects, melting and other changes of phase, and any anharmonicity beyond the modes' shift with strain."]}}, "run_times": {"this_calculation": ["The learned potential PET-OMat, relaxation (146 atoms): 67 s on 4 vCPUs (AMD EPYC).", "The learned potential PET-OMat, relaxation, and quasi-harmonic phonons in supercells (146-atom unit cell): 97 min on 16 vCPUs (Intel Xeon).", "Together these used 26 vCPU-hours."]}}